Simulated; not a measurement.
{"reaction": "CrO2(OH)2 → CrO2(OH) + OH", "what": "Loss of OH from dihydroxodioxochromium as a radical, in the gas", "ligands": {"OH": "hydroxo"}, "about": "Each species is calculated as one uncharged molecule in vacuum, in its lowest form found, whatever its form in a real solid, liquid or vapour. Molecules are chosen to fill series, and some have never been made.", "series": ["Loss of OH from MO2(OH)2 as a radical, in the gas", "Loss of X from CrO2X2 as a radical, in the gas"], "method": {"program": "The DFT code, in Gaussian basis sets, with all electrons and scalar relativity (X2C).", "structures": "Shapes, conformers and spins were searched with the learned potential OrbMol-v2. The lowest few of each spin were then relaxed in PBE0-D3(BJ), which also gave the harmonic vibrations. That used x2c-TZVPPall on C and H, and the energies' basis on other atoms.", "energies": "Single points on those structures, each with a search for lower electronic states, in x2c-TZVPPall (quadruple zeta from K on) with added diffuse functions, and with no counterpoise correction. Open shells are unrestricted, and so is a singlet where that lowers it. Each species has the spin that is lowest in ωB97M-V, which is the main method. ωB97M(2) is a double hybrid. Its second-order term can fail badly for a partly filled d shell, above all in the first row.", "CCSD(T)": "On restricted Hartree–Fock orbitals, in x2c-TZVPPall, plus MP2's change on going to x2c-QZVPPall with added diffuse functions. Hf to Hg instead have cc-pwCVTZ-PP and cc-pwCVQZ-PP, with core potentials. The valence is correlated, with any shells just under it, and the rest is frozen. It isn't extrapolated to a complete basis.", "thermal_terms": "An ideal gas at 1 bar, of rigid rotors with PBE0-D3(BJ)'s unscaled harmonic vibrations. The entropy of modes under about 100 cm⁻¹ is damped by Grimme's formula. Only one conformer counts, so entropies and free energies of floppy molecules are rough. All the methods share these terms, and the spin–orbit shift.", "charges_and_bond_orders": "Intrinsic charges and spin populations come from the DFT code's own form of intrinsic atomic orbitals, and bond orders are Wiberg–Mayer indices in similar orbitals.", "spin_orbit_coupling": "Only degenerate radicals' first-order lowering is counted, from their PBE0 orbitals, or for a free atom from the DFT code's built-in PBE atom."}, "check_against_measurements": "This reaction counts as unchecked, as the check had too few cases like it. On 30 measured transition metals' bond enthalpies (nearly all to F, Cl or methyl, and none of them to Zr or Hf), ωB97M-V is off by a mean of 18 kJ/mol (4.8%), and passes the marks that were set beforehand.", "check_of_the_search": "Of 139 random reactions that were searched again, with 2.5 times the effort and other random starts, 0 of 263 species and 2 of 32 saddles came out over 4 kJ/mol lower. The largest fall in a barrier was 41 kJ/mol (13%). The reaction enthalpies moved by a mean of 0.1 kJ/mol (0.04%). That leaves out 1 whose repeat hadn't ended.", "doubts": ["Some of these results are doubtful; see the notes after them."], "products_less_reactants": {"enthalpy_at_298_K_kJ_per_mol": {"ωB97M-V": 312.0, "PBE0-D3(BJ)": 321.5, "r²SCAN-D4": 370.5, "ωB97M(2)": 380.6, "CCSD(T)": 340.4}, "agreement": "The 5 values agree on its sign. They span 69 kJ/mol, or 22% of ωB97M-V's.", "its_parts_kJ_per_mol": {"ωB97M-V electronic energy": 324.2, "spin–orbit shift": -0.8, "PBE0-D3(BJ) zero-point energy": -18.3, "heating to 298 K": 6.9}, "PBE0-D3(BJ)_entropy_at_298_K_J_per_mol_K": 175, "ωB97M-V_Gibbs_energy_at_1_bar_kJ_per_mol": {"298 K": 260, "500 K": 225, "700 K": 192}, "D3(BJ)_dispersion's_part_of_PBE0's_value_kJ_per_mol": 4.3}, "the_broken_bond_in_PBE0-D3(BJ)": {"ligand": "OH", "distances_Å": {"Cr–O": 1.742}, "bond_order": 0.88, "relaxed_force_constant_N_per_m": 432, "ligand's_intrinsic_charge_e": -0.32, "ligand's_Bader_charge_e": -0.44, "electronic_energy_to_part_the_unrelaxed_fragments_kJ_per_mol": 359, "their_relaxation_afterwards_kJ_per_mol": {"the rest": -25, "the ligand": 0}}, "ceilings_on_the_rate": {"method": "A rough ceiling, as no path was searched: the equilibrium constant, times the rate at which the two products would rejoin if every collision of hard spheres 5 Å across did so, and at most kT/h. A barrier to rejoining, a change of spin or the need to line up makes the real rate lower, perhaps by powers of ten. It's the forward rate alone, in the high-pressure limit, so a small molecule at a reactor's pressure can be far slower, and a surface far faster. The rates aren't checked against measurements, and an error of 10 kJ/mol changes one 8-fold at 300 °C. The methods share their entropies, whose error can be tenfold too, and isn't in the spread.", "200 °C": {"log10_of_the_rate_per_s": {"ωB97M-V": -15.4, "PBE0-D3(BJ)": -16.4, "r²SCAN-D4": -21.8, "ωB97M(2)": -23.0, "CCSD(T)": -18.5}, "spread_across_methods_in_powers_of_ten": 7.6, "in_ωB97M-V": {"set_by": "the products' parting", "ΔH_kJ_per_mol": 312, "log10_of_the_prefactor_of_exp(−ΔH/RT)_per_s": 19.1}}, "300 °C": {"log10_of_the_rate_per_s": {"ωB97M-V": -9.5, "PBE0-D3(BJ)": -10.3, "r²SCAN-D4": -14.8, "ωB97M(2)": -15.7, "CCSD(T)": -12.0}, "spread_across_methods_in_powers_of_ten": 6.2, "in_ωB97M-V": {"set_by": "the products' parting", "ΔH_kJ_per_mol": 312, "log10_of_the_prefactor_of_exp(−ΔH/RT)_per_s": 19.0}}, "400 °C": {"log10_of_the_rate_per_s": {"ωB97M-V": -5.3, "PBE0-D3(BJ)": -6.0, "r²SCAN-D4": -9.8, "ωB97M(2)": -10.6, "CCSD(T)": -7.5}, "spread_across_methods_in_powers_of_ten": 5.3, "in_ωB97M-V": {"set_by": "the products' parting", "ΔH_kJ_per_mol": 311, "log10_of_the_prefactor_of_exp(−ΔH/RT)_per_s": 18.8}}}, "species": [{"species": "CrO2(OH)2", "name": "dihydroxodioxochromium", "formula": "H2CrO4", "spin": "singlet", "starts_relaxed": {"by the learned potential": 32, "by DFT, until clearly higher": 4}, "in_PBE0-D3(BJ)": {"bonds_to_the_centre": [{"ligand": "O", "count": 2, "distances_Å": {"Cr–O": 1.545}, "bond_order": 1.85, "relaxed_force_constant_N_per_m": 888, "ligand's_intrinsic_charge_e": -0.45}, {"ligand": "OH", "count": 2, "distances_Å": {"Cr–O": 1.742}, "bond_order": 0.88, "relaxed_force_constant_N_per_m": 432, "ligand's_intrinsic_charge_e": -0.32}], "angles_degrees": {"O–Cr–O": [108, 110, 111]}, "centre's_charge_e": {"intrinsic": 1.53, "Bader": 2.21}, "dipole_moment_D": 1.87, "highest_filled_level_eV": -9.55, "orbital_gap_eV": 5.88, "zero_point_energy_kJ_per_mol": 92.1, "entropy_at_298_K_J_per_mol_K": 320, "strongest_harmonic_infrared_bands_[cm⁻¹,km/mol]": [[370, 83], [766, 380], [1124, 106], [1145, 234], [3861, 361]], "atoms_Å": "Cr 0.000 0.000 0.000; O 0.083 -1.249 -0.905; O 0.555 1.250 -0.720; O -1.674 0.247 0.416; H -1.932 1.168 0.518; O 0.943 -0.247 1.444; H 1.069 -1.168 1.693"}}, {"species": "CrO2(OH)", "name": "hydroxodioxochromium", "formula": "HCrO3", "spin": "doublet", "⟨S²⟩_in_ωB97M-V": 0.782, "starts_relaxed": {"by the learned potential": 24, "by DFT, until clearly higher": 5}, "in_PBE0-D3(BJ)": {"bonds_to_the_centre": [{"ligand": "O", "count": 2, "distances_Å": {"Cr–O": 1.561}, "bond_order": 1.84, "relaxed_force_constant_N_per_m": 798, "ligand's_intrinsic_charge_e": -0.52}, {"ligand": "OH", "count": 1, "distances_Å": {"Cr–O": 1.746}, "bond_order": 0.88, "relaxed_force_constant_N_per_m": 426, "ligand's_intrinsic_charge_e": -0.39}], "angles_degrees": {"O–Cr–O": [117, 120, 123]}, "centre's_charge_e": {"intrinsic": 1.45, "Bader": 1.99}, "centre's_intrinsic_spin_population": 1.27, "dipole_moment_D": 2.82, "highest_filled_level_eV": -8.64, "orbital_gap_eV": 4.59, "zero_point_energy_kJ_per_mol": 51.3, "entropy_at_298_K_J_per_mol_K": 311, "strongest_harmonic_infrared_bands_[cm⁻¹,km/mol]": [[531, 108], [603, 114], [773, 79], [1080, 392], [3886, 200]], "atoms_Å": "Cr 0.000 0.000 0.000; O 0.294 0.470 -1.459; O 0.273 1.030 1.141; O -0.450 -1.658 0.314; H -0.564 -2.011 1.200"}}, {"species": "OH", "name": "hydroxyl radical", "formula": "HO", "smiles": "[OH]", "spin": "doublet", "⟨S²⟩_in_ωB97M-V": 0.753}], "notes_on_the_results": {"doubts": ["ωB97M-V's reaction energy is 28 kJ/mol below CCSD(T)'s 353 (both electronic), so the main value is unsure.", "CCSD(T) is unsure for CrO2(OH), whose T1 diagnostic is 0.044."]}, "run_times": ["search over shapes, conformers and spins, with the learned potential OrbMol-v2, 3 runs (2 to 7 atoms): 14 to 38 s each on 4 vCPUs (AMD EPYC, Intel Xeon).", "PBE0-D3(BJ) relaxations and vibrations, in the DFT code, 3 runs (2 to 7 atoms): 5 to 500 s each on 4 vCPUs (AMD EPYC).", "single points in four functionals, with PBE0's charges and bond orders, in the DFT code, 3 runs (2 to 7 atoms): 8 to 90 s each on 4 vCPUs (AMD EPYC).", "CCSD(T) in a triple-zeta basis, and MP2 in a quadruple-zeta one, in the DFT code, 2 runs (5 to 7 atoms): 109 to 262 s each on 8 vCPUs (AMD EPYC).", "CCSD(T) in a triple-zeta basis, and MP2 in a quadruple-zeta one, in the DFT code (2 atoms): 3 s on 4 vCPUs (AMD EPYC).", "PBE0-D3(BJ) single points of the two unrelaxed fragments, in the DFT code (5 atoms): 12 s on 4 vCPUs (AMD EPYC)."]}